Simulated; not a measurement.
{"formula": "Mg4ZnO5", "space_group": "C2/m", "property": "spin–orbit splittings at the band edges", "method": {"name": "r²SCAN with spin–orbit coupling", "program": "dft", "known_error": "In our tests on 11 semiconductors with no atom heavier than tellurium, r²SCAN's split-off energies were typically 5% under the measured ones (in Carrier and Wei, arXiv:cond-mat/0403409), while its gaps are usually too narrow, and its spin splittings have had only one test against measurement (Sakano et al., arXiv:1205.3005)."}, "notes": ["The bands, and so the gap, were made self-consistent with spin–orbit coupling, with no atom moved.", "The crystal has an inversion, which with time reversal keeps every level twofold, so no band's spins are split.", "Coordinates of k are in the reciprocal axes of the conventional cell.", "The remaining notes are on the crystal's structure and ground state.", "The gap in r²SCAN is typically 20 to 30% too narrow, by our tests."], "structure": {"cell": {"a": 9.89, "b": 2.984, "c": 7.304, "beta": 119.53}, "sites": [["Mg", "4i", 0.2017, 0, 0.7996], ["Mg", "4i", 0.4016, 0, 0.602], ["Zn", "2a", 0, 0, 0], ["O", "2c", 0, 0, 0.5], ["O", "4i", 0.2013, 0, 0.303], ["O", "4i", 0.3974, 0, 0.1022]], "relaxed_in": "r²SCAN", "starting_structure": "a calculated one from the Alexandria database"}, "values": {"r²SCAN_gap_without_the_coupling_eV": 4.35, "r²SCAN_gap_with_the_coupling_eV": 4.35, "valence_top_at": "zone-boundary point k = (1, 0, −0.5)", "conduction_bottom_at": "Γ", "valence_spin_splitting_meV": 0, "valence_spin_splitting_coefficient_α_eV_Å": 0, "conduction_spin_splitting_meV": 0, "conduction_spin_splitting_coefficient_α_eV_Å": 0}, "ground_state": {"method": "r²SCAN", "program": "dft", "energy_above_hull_meV_per_atom": 18, "magnetic_order": "none"}, "notes_on_the_results": {"notes": ["Without the coupling, neither edge is a threefold level that lies clear of the other bands, so no split-off energy is given."]}, "run_times": {"this_property": ["r²SCAN+SOC single point with band energies (10 atoms, 108 k-points, with a search for the band edges): 47 s on 16 vCPUs (Intel Xeon)."]}}